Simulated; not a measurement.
{"formula": "Hg2TeO3", "space_group": "Pma2", "property": "lattice thermal conductivity", "of": {"temperature_K": 300}, "method": {"name": "harmonic phonons by finite displacements in r²SCAN+rVV10", "program": "Our DFT code for the forces and phonopy 4.13 for the interpolation, with our own scripts for the force constants and sums", "known_error": "In our tests of r²SCAN, 11 of 136 crystals with a measured structure had an imaginary mode, and in 7 crystals whose lowest mode was at 20i to 73i cm⁻¹, VASP's lay within 9 cm⁻¹ of it."}, "notes": ["Wavevectors q are in the reciprocal axes of the conventional cell.", "The values leave out spin–orbit coupling.", "The remaining notes are on the crystal's structure and ground state.", "The gap in r²SCAN+rVV10 is typically 20 to 30% too narrow, by our tests."], "values": {"conductivity_W_per_m_K": null}, "structure": {"cell": {"a": 11.258, "b": 5.841, "c": 3.546}, "sites": [["Hg", "4d", 0.0605, 0.1849, 0], ["Te", "2c", 0.25, 0.5612, 0.4166], ["O", "2c", 0.25, 0.2491, 0.5208], ["O", "4d", 0.1244, 0.5339, 0.053]], "relaxed_in": "r²SCAN+rVV10", "starting_structure": "a calculated one from the Materials Project"}, "ground_state": {"method": "r²SCAN+rVV10", "program": "our DFT code", "energy_above_hull_meV_per_atom": 46, "magnetic_order": "none"}, "notes_on_the_results": {"notes": ["No conductivity was calculated, since the Boltzmann equation needs every phonon to be real.", "There are imaginary modes at 8 of the 8 wavevectors that were calculated. The lowest calculated mode is 123i cm⁻¹ at q = (0, 1/2, 1/2). It has 90% of its kinetic energy on O. O moves furthest. So the crystal would distort at 0 K, unless zero-point motion prevents it. Heat can make such a structure stable, which harmonic phonons can't show.", "The remaining notes are on the crystal's structure and ground state.", "The crystal lies 46 meV per atom above another structure of this formula, one built by analogy with a form of Hg₂SeO₃, in space group Ibam."]}, "run_times": {"this_property": ["Our DFT code, r²SCAN+rVV10 single point (12 atoms, 96 k-points): 23 s on 4 vCPUs (AMD EPYC).", "Our DFT code, r²SCAN+rVV10 single point, 91 runs: from 7 s (12 atoms, 96 k-points) to 21 s (24 atoms, 48 k-points) on 16 vCPUs (AMD EPYC), summing to 24 min.", "Our DFT code, r²SCAN DFPT permittivity and Born charges with their ground state (12 atoms, 64 k-points, further k-points of its own for the field's response): 26 s on 16 vCPUs (AMD EPYC).", "phonopy, phonon spectrum and thermal properties from given force constants (12 atoms): 2 s on 4 vCPUs (AMD EPYC).", "phonopy, phonon density of states from given force constants (12 atoms): 1 s on 4 vCPUs (AMD EPYC).", "Together these used 6.6 vCPU-hours."]}}